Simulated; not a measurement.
{"formula": "Ba2ZrS4", "space_group": "P2_1/m", "property": "vacancy", "of": {"defect": "Ba vacancy", "charge": 0}, "method": {"name": "r²SCAN+rVV10 supercell, relaxed in a fixed cell", "program": "dft", "known_error": "In 25 pure metals the vacancy's energy was 0.3 eV from the measured one on average and up to 1.1 eV off, and five vacancies other than O's in compounds with a gap were 0.2 to 1.1 eV too low; no alloy or metallic compound was checked, and of magnetic compounds only two oxides, whose O vacancies were 0.3 and 0.9 eV too high."}, "notes": ["Only the neutral defect was calculated, though in a crystal with a gap a charged one may cost less.", "An element's sites are numbered in the order in which the structure lists them.", "The remaining notes are on the crystal's structure and ground state.", "The gap in r²SCAN+rVV10 is typically 20 to 30% too narrow, by our tests."], "caution": "The crystal's structure or ground state is in some doubt; see the notes after the results.", "values": {"formation_energy_with_its_atom_put_in_its_element_eV": null, "element_as": null, "change_of_net_moment_muB": null}, "structure": {"cell": {"a": 7.215, "b": 6.944, "c": 8.867, "beta": 109.06}, "sites": [["Ba", "2e", 0.2089, 0.25, 0.0497], ["Ba", "2e", 0.2771, 0.25, 0.5673], ["Zr", "2e", 0.768, 0.25, 0.2009], ["S", "2e", 0.5689, 0.25, 0.3711], ["S", "2e", 0.5895, 0.25, 0.9209], ["S", "4f", 0.0025, 0.0086, 0.7361]], "relaxed_in": "r²SCAN+rVV10", "starting_structure": "a calculated one from the Alexandria database"}, "ground_state": {"method": "r²SCAN+rVV10", "program": "dft", "energy_above_hull_meV_per_atom": 100, "magnetic_order": "none"}, "notes_on_the_results": {"notes": ["Its energy isn't settled. Of the 66 atoms over 5.4 Å away, it moves 1 by more than the 0.5 Å that is allowed. The largest such move is S's 1.15 Å, so the supercell may be too small for it, or the crystal unstable. In a supercell of 84 atoms that repeats every 13.9 Å, the calculation gave 6.67 eV for the vacancy on Ba1, against bcc Ba (space group Im-3m). A lone vacancy's energy in this crystal may be very different, so nothing here counts as a value. A learned potential (PET-OMat) gave DFT its first guess. Eight further starting structures for DFT had a new bond between two of the vacancy's anions. One of those gave the lowest form.", "The remaining notes are on the crystal's structure and ground state.", "The crystal lies 100 meV per atom above another structure of this formula, one from the Materials Project in space group I4/mmm."]}, "run_times": {"this_property": ["The learned potential PET-OMat, relaxations of a supercell with a vacancy (83 atoms, 2 defect positions): 76 s on 16 vCPUs (AMD EPYC).", "r²SCAN+rVV10 relaxation in a fixed cell, 21 runs (4 k-points): from 24 s (83 atoms, 5 steps) to 4.0 min (83 atoms, spin-polarised, 20 steps) on 16 vCPUs, summing to 35 min.", "r²SCAN+rVV10 single point, 31 runs: from 16 s (83 atoms, 4 k-points) to 92 s (83 atoms, 4 k-points, spin-polarised) on 16 vCPUs, summing to 19 min.", "r²SCAN+rVV10 single point, 2 runs (14 atoms): 13 s (24 k-points) and 20 s (48 k-points) on 4 vCPUs (Intel Xeon).", "Together these used 15 vCPU-hours.", "Its runs, timed or not, include those on the perfect crystal, but not any shared ones behind its element's energy."]}}